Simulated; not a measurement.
{"formula": "Pr2Te4O11", "space_group": "C2/c", "property": "relaxed structure and ground state", "method": {"name": "vdW-DF3-opt2", "program": "VASP 6.6.1", "in_general": "The crystal is relaxed with density functional theory in VASP, a plane-wave PAW code, using vdW-DF3-opt2, a nonlocal van der Waals functional, with spin. DFT starts from a learned potential's guess (PET-MAD or PET-OMat) where that lies near the starting structure, and from the starting structure too where the guess goes far. A few collinear magnetic orders are tried wherever a moment survives, and the relaxation keeps the starting symmetry unless such an order lowers it. All this is at 0 K, for perfectly ordered crystals, without zero-point energy, spin–orbit coupling or a Hubbard U. VASP gives the energies, forces and stresses, and our own optimiser moves the atoms and the cell, with the stress corrected for the finite cutoff.", "caveats": ["Holding 4f in the core can leave false steps in formation energy against La and Lu, which keep it in the valence. We haven't measured them in vdW-DF3-opt2. A frozen 4f shell overstates the lanthanides' contraction. In our r²SCAN tests against measured cells, insulators' volumes were typically 2% too large with Pr or Nd and 1 to 2% too small with Dy to Tm, against 0.5% too large with Y, La or Lu.", "Pr's filled 4f level can really lie above the anions' bands, and narrow the gap greatly. Pr₂O₃'s measured optical gap is 3.9 eV (quoted by Boust et al., arXiv:2110.00400), while in our test HSE06 gave 5.3 with that shell frozen.", "Our PAW files hold the 4f electrons of Pr in the core, as those of a trivalent ion, so its 4f moments and levels are left out unless a method treats that shell by name."]}, "notes": ["Pr is calculated as trivalent, with its 4f electrons held in the core, so their moment and levels are left out."], "values": {"volume_Å3_per_atom": 15.35, "density_g_per_cm3": 6.16, "formation_energy_eV_per_atom": -1.962, "band_gap_eV": 3.18, "least_direct_gap_eV": 3.34, "magnetic_order_without_4f_moments": "none"}, "structure": {"cell": {"a": 12.71, "b": 5.242, "c": 16.338, "beta": 106.43}, "sites": [["Pr", "8f", 0.1184, 0.2418, 0.0373], ["Te", "8f", 0.1229, 0.2311, 0.7048], ["Te", "8f", 0.1267, 0.2196, 0.3694], ["O", "4e", 0, 0.6334, 0.25], ["O", "8f", 0.0262, 0.0951, 0.6018], ["O", "8f", 0.0715, 0.3768, 0.4532], ["O", "8f", 0.1508, 0.4387, 0.1746], ["O", "8f", 0.2071, 0.0403, 0.9414], ["O", "8f", 0.2488, 0.4338, 0.3683]], "relaxed_in": "vdW-DF3-opt2", "starting_structure": "a measured one from the Crystallography Open Database", "before_relaxation": {"space_group": "C2/c", "cell": {"a": 12.688, "b": 5.236, "c": 16.292, "beta": 106.05}, "sites": [["Pr", "8f", 0.1189, 0.2442, 0.0376], ["Te", "8f", 0.1198, 0.2296, 0.703], ["Te", "8f", 0.1295, 0.2224, 0.3714], ["O", "4e", 0, 0.6458, 0.25], ["O", "8f", 0.0266, 0.0948, 0.6014], ["O", "8f", 0.0724, 0.3795, 0.4528], ["O", "8f", 0.1476, 0.4453, 0.1727], ["O", "8f", 0.2068, 0.0394, 0.9422], ["O", "8f", 0.2495, 0.4336, 0.3703]]}}, "measured": ["Measured at an unlisted temperature: a = 12.688 Å, b = 5.236 Å, c = 16.292 Å and β = 106.05° (Ijjaali et al., Journal of Alloys and Compounds 354, 115, 2003; COD 1531569). The relaxed volume is 0.4% larger. In the measured cell, the relaxed fractional coordinates put every atom within 0.07 Å of its measured place."], "notes_on_the_results": {"notes": ["Relaxed Pr₂Te₄O₁₁: space group C2/c, 34 atoms in the primitive cell, 15.35 Å³ per atom, 6.16 g/cm³", "Neighbours: Pr has 8 O at 2.40 to 2.60 Å [1 more O at 3.51 Å]. Te1 has 4 O (3 at 1.86 to 2.04 and 1 at 2.44 Å). Te2 has 3 O (1 at 1.89, 1 at 1.90 and 1 at 1.92 Å) [TeO₃ trigonal pyramid]. O1 has 2 Te at 2.04 Å (139° apart). O2, O3 and O5 have 1 Te at 1.89 to 1.92 Å and 2 Pr at 2.40 to 2.60 Å. O4 has 1 Te at 1.86 Å and 1 Pr at 2.40 Å. O6 has 2 Te at 1.92 and 2.44 Å and 1 Pr at 2.52 Å. The shortest Pr–Pr distance is 3.86 Å.", "Formation energy: −1.962 eV per atom, from double hcp Pr (space group P6_3/mmc), trigonal Te (space group P3_121) and O₂ molecules.", "Holding 4f in the core can leave false steps in formation energy against La and Lu, which keep it in the valence. We haven't measured them in vdW-DF3-opt2. A frozen 4f shell overstates the lanthanides' contraction. In our r²SCAN tests against measured cells, insulators' volumes were typically 2% too large with Pr or Nd and 1 to 2% too small with Dy to Tm, against 0.5% too large with Y, La or Lu. Pr's filled 4f level can really lie above the anions' bands, and narrow the gap greatly. Pr₂O₃'s measured optical gap is 3.9 eV (quoted by Boust et al., arXiv:2110.00400), while in our test HSE06 gave 5.3 with that shell frozen.", "Magnetism: no moments survive from a start with parallel spins. Pr's 4f moment is left out, since its 4f electrons are held in the core.", "Band gap (vdW-DF3-opt2): 3.18 eV, indirect, from Γ to a point near k = (0, 0.54, 0). The least direct gap is 3.34 eV, at a point near k = (0, 0.55, 0). Here k is in the reciprocal axes of the conventional cell."]}, "run_times": {"this_calculation": ["The learned potential PET-OMat, first guess at the structure, which DFT may not use (34 atoms): 18 s on 4 vCPUs (AMD EPYC).", "VASP, vdW-DF3-opt2 single point, 2 runs (34 atoms): 94 s (12 k-points, spin-polarised, light settings) and 4.7 min (48 k-points) on 32 vCPUs (AMD EPYC).", "The learned potential PET-OMat, finite-difference Hessian to precondition DFT's relaxation (34 atoms): 24 s on 4 vCPUs (AMD EPYC).", "VASP, vdW-DF3-opt2 relaxation (34 atoms, 12 k-points, 5 steps): 7.0 min on 32 vCPUs (AMD EPYC).", "VASP, vdW-DF3-opt2 single point with band energies (34 atoms, 25 k-points, bands at 108 k-points): 15 min on 32 vCPUs (AMD EPYC).", "Together these used 15 vCPU-hours."]}}